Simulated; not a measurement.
{"formula": "SnGeSiO6", "space_group": "P312", "property": "Mössbauer parameters", "of": {"nucleus": "119Sn"}, "method": {"name": "r²SCAN", "program": "dft", "known_error": "In our tests its isomer shifts missed 27 measured ones by 0.12 mm/s on average, and its splittings were typically a quarter off, and too large for tin(II)."}, "notes": ["The parameters are for atoms at rest. Velocities are for the γ ray of 23.87 keV. The splitting has the sign of eQVzz, for the excited level's tabulated quadrupole moment Q of −132 mb (Stone, IAEA, INDC(NDS)-0833, 2021).", "The isomer shift is against CaSnO₃ or SnO₂, from the density at the nucleus by a straight line that is fitted to the measured shifts of 27 sites. How well it ranks similar crystals hasn't been tested.", "Spin–orbit coupling is left out, which can move the gradients at and beside Sn. In our tests it moved some heavy elements' by next to nothing, and Bi's in Bi₂Se₃ by over half.", "The remaining notes are on the crystal's structure and ground state.", "The gap in r²SCAN is typically 20 to 30% too narrow, by our tests."], "values": {"sites": {"Sn": {"isomer_shift_mm_per_s": -0.02, "quadrupole_splitting_mm_per_s": 0.27, "Vzz_1e21_V_per_m2": -3.2, "asymmetry": 0, "Vzz_axis": "along c"}}}, "structure": {"cell": {"a": 4.762, "c": 4.398}, "sites": [["Sn", "1a", 0, 0, 0], ["Ge", "1d", "1/3", "2/3", 0.5], ["Si", "1f", "2/3", "1/3", 0.5], ["O", "6l", 0.3647, 0.0139, 0.7259]], "relaxed_in": "r²SCAN", "starting_structure": "a calculated one from the Alexandria database"}, "ground_state": {"method": "r²SCAN", "program": "dft", "energy_above_hull_meV_per_atom": 63, "magnetic_order": "none"}, "notes_on_the_results": {"notes": ["By Löwdin's projections, Sn's valence shell holds 0.81 s and 1.39 p electrons, of which the p orbital along the axis of Vzz holds 0.48 electrons, and the two across it 0.46 each on average. These counts move charge from anions to cations, so they compare only between sites with like neighbours, and to about 0.03 electron. In our tests an imbalance of under 0.2 electron followed the gradient poorly. In a few test crystals an s electron was worth about +3.6 mm/s of shift, and a p electron −0.4."]}, "run_times": {"this_property": ["r²SCAN single point with electric field gradients (9 atoms, 576 k-points): 12 s on 4 vCPUs (AMD EPYC).", "r²SCAN single point (9 atoms, 576 k-points): 17 s on 4 vCPUs (AMD EPYC).", "Together these used 1.9 vCPU-minutes."]}}